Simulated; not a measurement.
{"title": "C₂H₅* → H* + C₂H₄(g), at the two atoms of one dimer (Ge–C₂H₅ and Ge–H) on otherwise H-covered Si(001)-2×1, with its top layer of Ge", "sort": "β-hydride elimination", "process": "epitaxy on Si from the vapour, or its doping, pretreatment or contamination", "equation": "C₂H₅* → H* + C₂H₄(g)", "surface": "H-covered Si(001)-2×1, with its top layer of Ge: rows of dimers, eight to a cell. Each dangling bond bears H, except at the reacting site. The site is the two atoms of one dimer (Ge and Ge), of which the first bears C₂H₅ and the second H. In the equation, * marks a group on the surface.", "series": [{"series": "β-hydride elimination, as the top layers change (reaction: C₂H₅* → H* + C₂H₄(g); crystal: Si; face: (001)-2×1; cover of the other sites: H; site: the two atoms of one dimer; other atom's group: H)", "what_changes": "the top layers", "here": "with its top layer of Ge, at the two atoms of one dimer (Ge–C₂H₅ and Ge–H)"}, {"series": "β-hydride elimination, as the cover of the other sites changes (reaction: C₂H₅* → H* + C₂H₄(g); crystal: Si; face: (001)-2×1; other atom's group: H; top layers: with its top layer of Ge; at the two atoms of one dimer (Ge–C₂H₅ and Ge–H))", "what_changes": "the cover of the other sites", "here": "H"}, {"series": "β-hydride elimination, as the reaction changes (crystal: Si; face: (001)-2×1; cover of the other sites: H; site: the two atoms of one dimer; other atom's group: H; top layers: with its top layer of Ge)", "what_changes": "the reaction", "here": "C₂H₅* → H* + C₂H₄(g), at the two atoms of one dimer (Ge–C₂H₅ and Ge–H)"}], "method": {"slab": "The slab has 7 atomic layers, and was built at the bulk's r²SCAN+rVV10 lattice constants. Its lowest two layers are held, as is the underside's ending of H. The top's reconstruction and cover were chosen, and weren't tested against others. For this record DFT relaxed all but the 64 held atoms of the slab's 166 (Ge₁₆Si₉₆C₂H₅₂), in a periodic cell of 15.37 by 15.37 Å at 90° (2.36 nm²) that is 27.5 Å high.", "dft": "Plane-wave PAW DFT in our DFT code, with a cutoff of 510 eV (around which the plane waves fade out), the single k-point (0.25, 0.25), Gaussian smearing of 0.02 eV and a dipole correction. Each gas is one molecule in a box, at the same cutoff. Structures were converged on r²SCAN+rVV10's own forces, to 0.03 eV/Å unless a doubt says otherwise, by our optimiser, in which a learned potential only chooses the next point. Each energy is then a single point with a search for lower electronic states, magnetic ones included. The values in HSE06-D3(BJ), rev-vdW-DF2, RPBE and ωB97M-V are such single points on r²SCAN+rVV10's structures, and not those methods' own minima or saddles. RPBE has no dispersion term, so can put a state that dispersion binds, as it does a large adsorbed molecule, far too high.", "search": "Paths were searched with the potential PET-MAD (PET-MAD-S 1.6, learned from r²SCAN without spin), with D3(BJ) added. From 1 choice of reacting atoms it relaxed 294 poses with the bonds half made, tried to climb from 15 of them to saddles, and drove the bonds from 30 other starts, and found 27 paths, repeats included. 2 of the lowest paths were then tried in DFT. A path, or another reaction altogether, may exist.", "zero_point_terms": "They are harmonic, from the vibrations of 12 atoms at and around the reacting bonds, with all the others held. Each is for r²SCAN+rVV10's own states, and needn't suit a method whose value is between others.", "warnings": "The optimiser's points go through the program's interface for dynamics, which can warn of a trajectory's energy whenever the search jumps to an unrelated structure. A real change of electronic state at a given structure shows against its single point, and is then listed as a doubt."}, "known_errors": ["Too few measurements were found to check this sort of step. Against 2 barriers to ethylene's leaving from ethyl groups on Si(001), with and without Ge, with zero-point terms added and the lowest of our mechanisms for each, r²SCAN+rVV10 was off by 0.06 eV on average (3% of their mean size), and too high in 1. On the same structures the error was 0.17 eV (9%) in HSE06-D3(BJ), 0.16 eV (8%) in rev-vdW-DF2, 0.59 eV (31%) in RPBE. Both references rest on desorption peaks with an assumed prefactor, and are uncertain by about 15%.", "In 94 random steps of this kind, a second search with two to four times the tries found a path more than 0.1 eV lower, or one with no barrier, in 6, where barriers averaged 1.0 eV. Six slower ones hadn't ended, and neither search can find a mechanism that wasn't among its routes.", "On our structures, mostly of non-metals, VASP's single points repeated 133 of r²SCAN+rVV10's barriers to 0.008 eV on average (1% of their mean size), and 159 reaction energies to 0.012 eV (1%). A finer k-mesh moved such values by under 0.01 eV on average (under 1%), and by 0.17 eV at most.", "Energies are electronic ones, extrapolated to no smearing, with no zero-point, thermal or entropy terms and no spin–orbit coupling. They hold for this slab and coverage, and the slab's size wasn't varied for this case."], "reacting_bonds": {"where_the_product's_search_began": "the group's β H atom goes to the Ge atom that bore the alkyl", "bonds_to_form": ["H163–Ge11"], "bonds_to_break": ["C161–H163", "Ge11–C160"], "bonds_free_to_break_or_stay": ["Ge11–C161"]}, "outcome": "No path for this step was found, so the barrier is unknown. One search ended thus: “It reacted in another way first.” The product is the lowest that a separate search with the potential found, relaxed by DFT.", "values": [{"quantity": "barrier", "definition": "No path was found.", "eV": null}, {"quantity": "reaction energy", "definition": "The energy of the products apart less that of the surface before the step. It's negative where the step releases energy.", "eV": {"r²SCAN+rVV10": 1.54, "HSE06-D3(BJ)": 1.64, "rev-vdW-DF2": 1.4, "RPBE": 0.93, "ωB97M-V": 1.5}, "agreement": "The slab's 4 methods with dispersion agree on the sign, and span 0.24 eV, or 16% of r²SCAN+rVV10's value. RPBE, without dispersion, has the same sign as r²SCAN+rVV10.", "zero_point_term_to_add_eV": {"r²SCAN+rVV10": -0.19}}], "states": {"about": "All of these are r²SCAN+rVV10's, unless a key names another method. An atom's number is its place in the cell, and a bonded neighbour is any atom within about 1.3 times the sum of the covalent radii, which at a saddle can be a mere contact. Energies count from the surface before the step, with any arriving gas far away. Stiff vibrations are the harmonic ones above 1300 cm⁻¹, of the atoms around the reacting bonds alone. Bader's charges are left out where their basins were doubtful, and on a slab with covalent bonds between like atoms, where their signs can mislead. Löwdin's are on another scale, and are too positive by the electrons that their orbitals miss, as their mean shows. A slab's gap and edges are those of the whole thin slab at its k-points, surface states and underside included, so they aren't the material's own. Those points omit Γ, so they can overstate even the slab's gap, and serve only to compare states. Where a molecule has no bound empty level, its LUMO is a state of its box. The dipole is the whole cell's, and is positive where its positive end is on top.", "in_order": [{"state": "the surface before the step", "is": "a minimum", "energy_eV": 0.0, "lengths_Å": {"H163–Ge11": 3.09, "C161–H163": 1.09, "Ge11–C160": 1.97, "Ge11–C161": 2.9}, "bonded_neighbours_Å": {"Ge11": "C160 1.97, Si23 2.39, Si27 2.39, Ge12 2.48", "C160": "H165 1.09, H166 1.09, C161 1.52, Ge11 1.97", "C161": "H164 1.09, H163 1.09, H162 1.09, C160 1.52", "H163": "C161 1.09"}, "loewdin_charges_e": {"Ge11": 0.23, "C160": -0.46, "C161": -0.43, "H163": 0.18, "mean of all atoms": 0.04}, "gap_eV": {"r²SCAN+rVV10": 2.0, "HSE06-D3(BJ)": 2.47}, "band_edges_from_the_vacuum_eV": {"r²SCAN+rVV10": {"highest_filled": -5.19, "lowest_empty": -3.18}, "HSE06-D3(BJ)": {"highest_filled": -5.42, "lowest_empty": -2.95}}, "dipole_e_Å": 0.38}, {"state": "the surface after the step", "is": "a minimum", "lengths_Å": {"H163–Ge11": 1.54}, "stiff_vibrations_per_cm": [2063, 2068], "bonded_neighbours_Å": {"Ge11": "H163 1.54, Si23 2.38, Si27 2.38, Ge12 2.49", "H163": "Ge11 1.54"}, "loewdin_charges_e": {"Ge11": 0.05, "H163": -0.01, "mean of all atoms": 0.04}, "gap_eV": {"r²SCAN+rVV10": 2.01, "HSE06-D3(BJ)": 2.47}, "band_edges_from_the_vacuum_eV": {"r²SCAN+rVV10": {"highest_filled": -5.29, "lowest_empty": -3.28}, "HSE06-D3(BJ)": {"highest_filled": -5.52, "lowest_empty": -3.05}}, "dipole_e_Å": 0.25}, {"state": "the leaving gas", "is": "a molecule of C₂H₄", "stiff_vibrations_per_cm": [1382, 1472, 1686, 3123, 3143, 3197, 3227], "bonded_neighbours_Å": {"C160": "H166 1.08, H165 1.08, C161 1.32", "C161": "H162 1.08, H164 1.08, C160 1.32"}, "loewdin_charges_e": {"C160": -0.29, "C161": -0.29, "mean of all atoms": 0.04}, "homo_lumo_gap_eV": {"r²SCAN+rVV10": 6.24, "HSE06-D3(BJ)": 7.1}}]}, "structures": {"about": "Positions in Å of the reacting groups and the atoms that hold them, with the vacuum along +z. The slab is periodic in its plane, so two bonded atoms may be printed a cell apart. The minima and saddles are r²SCAN+rVV10's.", "the surface before the step": "Ge11 8.42 7.69 15.07; Ge12 10.90 7.69 15.01; Si23 7.79 5.78 13.78; Si27 7.79 9.59 13.78; C160 7.81 7.69 16.95; C161 6.30 7.69 17.06; H162 5.97 7.69 18.10; H163 5.87 8.57 16.57; H164 5.87 6.80 16.57; H165 8.26 6.81 17.42; H166 8.25 8.57 17.42", "the surface after the step": "Ge11 8.36 7.69 15.04; Ge12 10.85 7.69 15.04; Si23 7.79 5.77 13.76; Si27 7.78 9.61 13.76; H163 7.80 7.69 16.46"}, "run_times": ["relaxations with the learned potential PET-MAD and D3(BJ) (166 atoms): 39 s on 8 vCPUs (AMD EPYC).", "search for the step's paths with the learned potential PET-MAD and D3(BJ), 2 runs (166 atoms): 2,092 to 2,938 s each on 16 vCPUs (AMD EPYC, Intel Xeon).", "r²SCAN+rVV10 relaxation in our DFT code, with the learned potential PET-MAD choosing the steps, 2 runs (160 to 166 atoms): 57 to 58 s each on 16 vCPUs (AMD EPYC).", "r²SCAN+rVV10 single point in our DFT code, with a search for lower electronic states, 2 runs (160 to 166 atoms): 105 to 121 s each on 16 vCPUs (AMD EPYC).", "r²SCAN+rVV10 search for saddles and their ends in our DFT code, with the learned potential PET-MAD choosing the steps, 2 runs (166 atoms): 4,401 to 6,379 s each on 16 vCPUs (AMD EPYC, Intel Xeon).", "search for the lowest product with the learned potential PET-MAD and D3(BJ) (166 atoms): 318 s on 16 vCPUs (AMD EPYC).", "r²SCAN+rVV10 relaxation of a molecule in our DFT code, with the learned potential PET-MAD choosing the steps (6 atoms): 13 s on 8 vCPUs (AMD EPYC).", "r²SCAN+rVV10 single point of a molecule in our DFT code, with a search for lower electronic states (6 atoms): 20 s on 8 vCPUs (AMD EPYC).", "rev-vdW-DF2 single point of a molecule in our DFT code, with a search for lower electronic states (6 atoms): 11 s on 8 vCPUs (AMD EPYC).", "RPBE single point of a molecule in our DFT code, with a search for lower electronic states (6 atoms): 6 s on 8 vCPUs (AMD EPYC).", "HSE06-D3(BJ) single point of a molecule in our DFT code, with a search for lower electronic states (6 atoms): 12 s on 8 vCPUs (AMD EPYC).", "ωB97M-V single point of a molecule in our DFT code, with a search for lower electronic states (6 atoms): 31 s on 8 vCPUs (AMD EPYC).", "rev-vdW-DF2 single point in our DFT code, with a search for lower electronic states, 2 runs (160 to 166 atoms): 63 to 98 s each on 16 vCPUs (AMD EPYC).", "RPBE single point in our DFT code, with a search for lower electronic states, 2 runs (160 to 166 atoms): 61 to 62 s each on 16 vCPUs (AMD EPYC).", "HSE06-D3(BJ) single point in our DFT code, with a search for lower electronic states, 2 runs (160 to 166 atoms): 27 s each on one H200.", "ωB97M-V single point in our DFT code, with a search for lower electronic states, 2 runs (160 to 166 atoms): 81 to 88 s each on one H200.", "r²SCAN+rVV10 force constants by finite differences in our DFT code, 2 runs (160 to 166 atoms): 489 to 931 s each on 16 vCPUs (AMD EPYC).", "r²SCAN+rVV10 force constants by finite differences in our DFT code (6 atoms): 61 s on 8 vCPUs (AMD EPYC)."]}